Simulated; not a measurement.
{"formula": "Pb2USe4", "space_group": "Pbam", "property": "magnetic ground state among collinear orders", "method": {"name": "r²SCAN+rVV10", "program": "dft", "known_error": "On compounds of Ce, Yb and the actinides in our tests, it told rightly whether a magnet has a net moment or is an antiferromagnet in 29 of 41, and gave moments to 30 of 43 that have no magnetic order. Its competing phases and elements may have used any of our builds. Put on one zero, their energies agreed within 0.13 meV per atom in nine of ten, but about one magnetic run in fifty ended in another state."}, "notes": ["The moments are spins alone, and a site's is that within a sphere whose radius is about 0.4 of its atom's shortest bond.", "A label such as Se1 counts that element's sites, in the structure's order.", "The values with spin–orbit coupling rest on a further run, with no atom moved and the spins started along c. All the others leave it out. A small change in an actinide's spin doesn't show that the coupling matters little.", "A partly filled 5f shell has several states in r²SCAN, and a calculation can end in one that is up to 0.1 eV per atom above the lowest, with another gap and another ranking of the magnetic orders.", "The moments on uranium are the spins alone, without the orbital moment, which opposes the spin and is usually as large or larger. The real moments on uranium, and their order, may be quite different, or they may vanish.", "r²SCAN puts the filled 5f levels of uranium too high and the empty ones too low, so the real gap may be much wider than r²SCAN's.", "With spin–orbit coupling a gap in r²SCAN+rVV10 is usually too narrow, so it needn't be nearer the real one than the gap without."], "caution": "Some of these results are doubtful; see the notes after them.", "structure": {"cell": {"a": 7.629, "b": 12.951, "c": 4.26}, "sites": [["Pb", "4g", 0.1254, 0.332, 0], ["U", "2b", 0, 0, 0.5], ["Se", "4g", 0.2406, 0.0435, 0], ["Se", "4h", 0.1191, 0.7946, 0.5]], "relaxed_in": "r²SCAN+rVV10", "starting_structure": "a calculated one from the Alexandria database"}, "values": {"magnetic_order": "ferromagnetic", "kind_of_order_is_decided_in_this_method": true, "net_moment_μB_per_formula_unit": 2.0, "magnetisation_T": 0.11, "site_moments_μB": {"U": 2.0, "Se1": -0.05, "Se2": -0.05}, "with_spin_orbit": {"sizes_of_spin_moments_μB": {"U": 1.88}, "net_spin_moment_μB_per_formula_unit": 1.9}, "without_it_on_the_same_k_points": {"sizes_of_spin_moments_μB": {"U": 2.0}, "net_spin_moment_μB_per_formula_unit": 2.0}, "list_of_orders": [{"order": "parallel spins", "energy_meV_per_magnetic_atom": 0}, {"order": "spins opposed in none of the U–U pairs at 4.26 Å and all at 7.52 Å", "energy_meV_per_magnetic_atom": 1.2}, {"order": "spins opposed in none of the U–U pairs at 4.26 Å and half at 7.52 Å", "energy_meV_per_magnetic_atom": 1.3}, {"order": "spins opposed in half of the U–U pairs at 4.26 Å and none at 7.52 Å", "energy_meV_per_magnetic_atom": 5.7}, {"order": "spins opposed in all of the U–U pairs at 4.26 Å and all at 7.52 Å", "energy_meV_per_magnetic_atom": 11.0}]}, "ground_state": {"method": "r²SCAN+rVV10", "program": "dft", "energy_above_hull_meV_per_atom": 28}, "notes_on_the_results": {"notes": ["By their coarse meshes of k-points, the list's energies can be several meV off.", "This is the lowest state found from eight collinear starts. The list's distances and energies, per U, are from rougher runs with fewer k-points, on the structure relaxed from parallel spins. With the full k-points, and relaxed only where that promised a gain, the best other state lies 1.2 meV per U higher. The list leaves out further states, from +11.1 up."]}}